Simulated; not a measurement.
{"formula": "Sc7Ga3N2", "space_group": "Cmmm", "property": "surface energy and work function", "of": {"face": "(1 1 0)", "terminations": ["Sc, with ScN at 0.44 Å, Sc at 0.86 Å and ScN at 1.29 Å beneath it as cut", "Ga, with Sc at 0.39 Å beneath it as cut"]}, "method": {"name": "r²SCAN on a slab", "program": "dft", "known_error": "In our r²SCAN tests, work functions were 0.2 eV too low on average and up to 0.7 (37 faces of 16 crystals), and five elements' mean surface energies within 21% of measurement; compounds' are untested."}, "notes": ["The surface stress is rough: in our test on one face of a metal, it went from 0.8 to 1.9 N/m with the mesh and the thickness.", "The cut breaks 25.0 Sc–Ga (3.04 to 3.16 Å), 18.7 Sc–Sc (3.07 to 3.16 Å), 4.2 Sc–N (2.19 Å) and 2.1 Ga–Ga (3.31 Å) bonds per nm², for the two new faces together.", "The slab's two sides differ, so its energy and stress are their means, and any pair of numbers is in the order of the terminations.", "The slab is bare and stoichiometric. A learned potential (PET-OMat) chose its cut and starting positions, from which r²SCAN relaxed it, with its middle held. A reconstruction may have been missed, and no other thickness was tried."], "structure": {"cell": {"a": 4.383, "b": 21.988, "c": 4.283}, "sites": [["Sc", "2a", 0, 0, 0], ["Sc", "4i", 0, 0.2011, 0], ["Sc", "4i", 0, 0.3966, 0], ["Sc", "4j", 0, 0.0974, 0.5], ["Ga", "2c", 0.5, 0, 0.5], ["Ga", "4j", 0, 0.3065, 0.5], ["N", "4i", 0, 0.0996, 0]], "relaxed_in": "r²SCAN", "starting_structure": "a guess, made by putting other elements into a known structure and scaling its cell", "slab": {"atoms": 36, "thickness_A": 12.9, "surface_cell": {"a": 4.28, "b": 11.21, "gamma": 90.0}}}, "values": {"mean_surface_energy_J_per_m2": 1.6, "work_function_eV": [3.13, 3.47], "mean_tensile_surface_stress_averaged_over_directions_N_per_m": 1.4, "outer_atoms_move_out_from_slab_middle_A": [{"Sc": -0.04}, {"Ga": -0.35}]}, "ground_state": {"method": "r²SCAN", "program": "dft", "energy_above_hull_meV_per_atom": 53, "magnetic_order": "none"}, "notes_on_the_results": {"notes": ["Another cut of this face gives 1.5 J/m², as the mean of its two sides.", "Another cut of this face gives 1.49 J/m²."]}, "run_times": {"this_property": ["The learned potential PET-OMat, first guess at the structure, which DFT may not use (12 atoms): 10 s on 4 vCPUs (Intel Xeon).", "The learned potential PET-OMat, screening and relaxations of candidate slabs, 3 runs (at most 112 atoms): from 25 s (1 face) to 3.0 min (15 faces) on 16 vCPUs (AMD EPYC), summing to 4.4 min.", "r²SCAN relaxation in a fixed cell, 5 runs (cell with vacuum): from 30 s (12 atoms, 81 k-points, 4 steps) to 46 min (72 atoms, 20 k-points, 7 steps) on 16 vCPUs (Intel Xeon), summing to 93 min.", "r²SCAN single point (12 atoms, 169 k-points, cell with vacuum): 51 s on 4 vCPUs (Intel Xeon).", "r²SCAN single point, 8 runs: from 22 s (12 atoms, 1,014 k-points) to 13 min (72 atoms, 35 k-points, cell with vacuum) on 16 vCPUs, summing to 25 min.", "Together these used 33 vCPU-hours.", "These runs were for 5 cuts of its faces together."]}}